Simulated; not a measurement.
{"formula": "NaDySe2", "space_group": "R-3m", "property": "point defect", "of": {"defect": "interstitial Na"}, "method": {"name": "HSE06 supercell at one k-point, with the atoms held where r²SCAN+rVV10 left them after a search in PBEsol, and corrected for its size", "program": "VASP 6.6.1, with our DFT code for the band gap and the permittivities, and pydefect 0.10.1 for the correction"}, "notes": ["Charges from +1 to −1 were calculated, in a supercell of 48 atoms whose images lie 11.0 Å apart. There, at one mean-value k-point, away from Γ, VASP relaxed six defect structures with PBEsol, and then, with r²SCAN+rVV10, the best at each charge that the defect held. A relaxation stops, often at its first step in the second functional, once it is predicted to gain under 4 meV more in the first or 8 meV in the second, and that gain is counted. One that runs out of steps may have up to 50 meV left. The size correction (after Kumagai and Oba) uses a static permittivity of 8.8 to 15.2 by axis.", "Only its likeliest places were calculated, so a lower one may have been missed. Only the nearest neighbours are listed, so longer bonds may be left out.", "The remaining notes are on the crystal's structure and ground state.", "Dy is calculated as trivalent, with its 4f electrons held in the core, so their moment and levels are left out. Its PAW file is pslibrary's, regenerated with an added f projector that was set by agreement with VASP.", "The gap in r²SCAN+rVV10 is usually too narrow, but the 4f levels that are left out, above all Pr's and Tb's, can really lie inside a wide gap, and make the real one narrower still."], "caution": "Some of these results are doubtful; see the notes after them.", "structure": {"cell": {"a": 4.103, "c": 20.584}, "sites": [["Na", "3a", 0, 0, 0], ["Dy", "3b", 0, 0, 0.5], ["Se", "6c", 0, 0, 0.2442]], "relaxed_in": "r²SCAN+rVV10", "starting_structure": "a calculated one from the Materials Project"}, "values": {"host_band_gap_eV": 2.62, "stable_charges": [1, 0], "transition_levels": [{"charges": "+1/0", "above_valence_band_eV": 2.58, "below_conduction_band_eV": 0.04, "kind": "shallow donor"}]}, "ground_state": {"method": "r²SCAN+rVV10", "program": "our DFT code", "energy_above_hull_meV_per_atom": 0, "magnetic_order_without_4f_moments": "none"}, "notes_on_the_results": {"notes": ["VASP then ran HSE06 on two of the defect's structures and on the perfect cell, with the atoms held. Those are the states that were stable in r²SCAN or might become so, and the hybrid hasn't tested any other charge. The valence-band top is the perfect cell's highest level, moved by r²SCAN's step from its k-point to the true top, and the gap of 2.6 eV is HSE06's by our DFT code. The 4f electrons of Dy are held in the core, so any band edge, level or trapping that they would bring is left out.", "As the Fermi level rises through the gap, the defect's charge goes from +1 to 0. (+1/0) is shallow: no deeper state of its electron was found, and a hydrogen-like model with a calculated band mass of 0.48 free-electron masses binds it by roughly 0.04 eV. No negative state was found to be stable in the gap.", "Counting from the valence-band top, the study from r²SCAN+rVV10's energies, in the same gap, has (+1/0) shallow, about 0.04 eV from the conduction-band bottom by a hydrogen-like model.", "At a charge of +1, it has 4 Se at 2.56 to 2.72 Å and 3 Na at 2.86 Å.", "In HSE06 some of the charge is in a band at a charge of 0, so that state is left out.", "These further numbers aren't settled. A state at a charge of 0 isn't counted, since some of the charge is in a band. If it is counted, then by HSE06's own states, at +1 and 0, (+1/0) lies 0.00 eV below the conduction-band bottom. The energy of so spread an electron depends on the cell. At its one k-point, the perfect crystal's lowest empty level lies 0.27 eV above the conduction-band bottom, and the electron gains up to 0.11 eV by exchange with itself.", "A shallow level's depth isn't the hybrid's own, since the model takes its mass and permittivity from the study in r²SCAN. HSE06 often makes so wide a gap too narrow, by a few tenths of an eV or, in the widest, by over 2 eV, so levels may lie further from one edge or both than is given, and one just inside the true gap may be missed."], "on_the_method": {"known_error": "This sort of defect wasn't checked systematically, but donors' levels deeper than 0.1 eV were 0.3 eV from measured ones on average, and anion vacancies' 0.5 eV."}}, "run_times": {"this_property": ["Our DFT code, r²SCAN single point, 2 runs (4 atoms): 6 s (108 k-points) and 8 s (400 k-points) on 4 vCPUs (AMD EPYC).", "Our DFT code, r²SCAN single point with band energies, 3 runs (4 atoms): from 6 s (108 k-points, bands at 8 k-points) to 7 s (196 k-points, bands at 4 k-points) on 4 vCPUs (AMD EPYC), summing to 20 s.", "Our DFT code, HSE06 single point (4 atoms, 108 k-points): 13 s on 16 vCPUs (AMD EPYC).", "Our DFT code, r²SCAN DFPT Γ-point phonons, permittivity and Born charges with their ground state (4 atoms, 108 k-points, 864-point k-mesh for the field's response in a reduced basis, 1,176-point k-mesh for the sum of the electric susceptibility): 4.5 min on 4 vCPUs (AMD EPYC).", "pydefect, finite-size charge corrections, 7 runs: 2 to 3 s each on 4 vCPUs, summing to 16 s.", "Its runs, timed or not, include those on the perfect crystal, and the semilocal search for the defect's structures."]}}